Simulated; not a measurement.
{"formula": "C10H16ClN", "space_group": "P2_1", "property": "refractive index and optical absorption", "method": {"name": "r²SCAN+rVV10 by independent particles, moved to HSE06's gap, without excitons, local fields, phonons or spin–orbit coupling", "program": "dft", "known_error": "In our tests on three crystals of molecules or rare-gas atoms the refractive index was 6 to 9% too high, partly because their relaxed cells are denser than the measured ones."}, "notes": ["Local fields, which are strong in a molecule or a molecular ion, would lower the index most along its bonds, and can halve the birefringence.", "The onsets rest on HSE06's gap, which is too narrow in such crystals, and leave out excitons, which lower a real edge and so take back much of that error, or reverse it. In our two tests, that gap lay 0.3 and 0.4 eV above the measured edge of absorption.", "Coordinates of k are in the reciprocal axes of the conventional cell.", "The remaining notes are on the crystal's structure and ground state.", "In a crystal of molecules, the gap in r²SCAN+rVV10 was typically 35 to 45% narrower than by G₀W₀ in our tests."], "structure": {"cell": {"a": 6.986, "b": 7.232, "c": 10.694, "beta": 97.31}, "sites": [["C", "2a", 0.1029, 0, 0.0222], ["C", "2a", 0.1289, 0.9216, 0.253], ["C", "2a", 0.1577, 0.9758, 0.9028], ["C", "2a", 0.1903, 0.8974, 0.1244], ["C", "2a", 0.2494, 0.2524, 0.2924], ["C", "2a", 0.2601, 0.0536, 0.3374], ["C", "2a", 0.3003, 0.8483, 0.8834], ["C", "2a", 0.3098, 0.1487, 0.5675], ["C", "2a", 0.335, 0.7713, 0.1045], ["C", "2a", 0.3895, 0.7464, 0.985], ["H", "2a", -0.0191, 0.9743, 0.2448], ["H", "2a", -0.0102, 0.0979, 0.0362], ["H", "2a", 0.052, 0.0775, 0.4594], ["H", "2a", 0.0861, 0.056, 0.8247], ["H", "2a", 0.1043, 0.3074, 0.2949], ["H", "2a", 0.1315, 0.7873, 0.3008], ["H", "2a", 0.2049, 0.9009, 0.4933], ["H", "2a", 0.2663, 0.1042, 0.657], ["H", "2a", 0.2817, 0.2595, 0.1954], ["H", "2a", 0.2797, 0.2955, 0.5539], ["H", "2a", 0.3386, 0.8246, 0.7896], ["H", "2a", 0.3527, 0.3394, 0.3505], ["H", "2a", 0.4095, 0.0048, 0.347], ["H", "2a", 0.4028, 0.6888, 0.1829], ["H", "2a", 0.4629, 0.1221, 0.5657], ["H", "2a", 0.4996, 0.6454, 0.9711], ["N", "2a", 0.1975, 0.0401, 0.4662], ["Cl", "2a", 0.2355, 0.6414, 0.5579]], "relaxed_in": "r²SCAN+rVV10", "starting_structure": "a measured one from the Crystallography Open Database"}, "values": {"refractive_index_at_long_wavelengths": 1.64, "electronic_permittivity": 2.68, "refractive_index_at_589_nm": 1.67, "refractive_index_at_589_nm_by_polarisation": {"nearly perpendicular to the bc plane": 1.63, "along b": 1.63, "at 10° from c": 1.73}, "birefringence_at_long_wavelengths": 0.092, "birefringence_at_589_nm": 0.103, "abbe_number": 33, "onset_of_direct_absorption_at_1_per_μm_eV": 5.58, "onset_above_band_gap_eV": 0.14, "onset_of_direct_absorption_at_10_per_μm_eV": 5.68, "direct_absorption_at_589_nm_per_μm": 0, "efficiency_of_an_ideal_solar_cell_0.5_μm_thick_by_direct_absorption_percent": 0.0}, "ground_state": {"method": "r²SCAN+rVV10", "program": "dft", "energy_above_hull_meV_per_atom": 108, "magnetic_order": "none"}, "notes_on_the_results": {"notes": ["Every transition is moved up by 0.77 eV, which makes the least direct gap 5.43 eV, as in HSE06. That is also its band gap.", "The transition across r²SCAN+rVV10's least direct gap, at the zone-boundary point k = (0, 0, 0.5), is forbidden or nearly so: its Kane energy 2|p|²/m is under 0.01 eV. The first transition at that point whose mean Kane energy is 1 eV or more lies 0.18 eV higher.", "Some polarisation reaches 1 per μm at 5.56 eV, and at 5.67 eV all of them do, a spread of 0.11 eV. The first polarisation lies at 19° from a and the last at 31° from c, 85° apart.", "Up to 12 eV, the mean ε₂, smoothed by 0.1 eV, has a peak of 7.7 at 6.1 eV."]}, "run_times": {"this_property": ["HSE06 single point with band energies (56 atoms, 12 k-points, bands at 7 k-points): 38 s on 16 vCPUs (AMD EPYC).", "r²SCAN+rVV10 single point with independent-particle optics (56 atoms, 36 k-points, 18-point k-mesh for the optics, 200 bands, k·p interpolation between the k-points): 39 s on 16 vCPUs (AMD EPYC).", "r²SCAN+rVV10 single point with independent-particle optics (56 atoms, 36 k-points, 1 k-point for the optics, 90 empty bands): 24 s on 16 vCPUs (AMD EPYC).", "Together these used 27 vCPU-minutes."]}}